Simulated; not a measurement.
{"step": "H2O* → OH* + H*", "covered_by": "Me-amd*, 4 in the cell, or 2.5 a nm²", "abbreviations": {"Me-amd": "N,N'-dimethylacetamidinate, C4H9N2"}, "face": "Rh(111)", "about": "Part of a network of reactions for the thermal atomic layer deposition of Rh on itself. The slab was cut from the crystal at rev-vdW-DF2's lattice (a = 3.811 Å), and is 6.6 Å thick, with its lowest 50% of atoms held. In rev-vdW-DF2's tests of this slab with Cl, CO and an adatom, a finer k-mesh than the energies' moved an energy of adsorption by up to 0.01 eV (0.6%), a wider cell (where the site was the same) by 0.04 eV (2.1%), and more held layers by 0.06 eV (3.0%), where the percentages are of those energies' mean size. The clean slab has no moment in rev-vdW-DF2, but r²SCAN+rVV10 has a magnetic state that is 3 meV an atom lower, which isn't used.", "method": "Plane-wave PAW DFT in our DFT code. rev-vdW-DF2 made the structures and vibrations, from starts that learned potentials proposed, and r²SCAN+rVV10, optB88-vdW and RPBE are single points on those structures. optB88-vdW is close kin to rev-vdW-DF2, so their agreement shows little. RPBE has no dispersion, so it binds large fragments too weakly, to the slab and to each other. A star marks what is adsorbed. Energies are electronic, with no zero-point energy unless they say so. PET-MAD ran with D3 dispersion. The slab is Rh100, with its lowest 50 atoms held, in a cell of 1.57 nm² by 25 Å, with a dipole correction. Its k-mesh is 2×2 shifted for structures and 3×3 for energies, which are extrapolated from a Gaussian smearing of 0.2 eV. Each energy had a search for lower electronic states. rev-vdW-DF2's also tested for a magnet, and the other methods have spin only where it found one. In a bond or a structure the slab's atoms are marked (s) and the layer's (l), and z is from the slab's highest atom under the layer alone. Atoms count as bonded within 1.22 times the sum of their covalent radii plus 0.1 Å, and hollows of different stacking aren't told apart. Wavenumbers are with the slab held still, so by the reduced mass the stretch of a bond to one of its atoms is too low, by up to about half where that atom is much the lighter. The layer is held still too, so the stretch of a heavy atom's bond to one of its light atoms can be several times too low. The layer's copies are spectators, and whatever the equation names is added to them. Every structure has that same count, which stay whole on the slab but are arranged anew, and its energy is taken against the layer alone, as its own search arranged it, which needn't be the lowest way. What is added can squeeze the spectators into the rest of a small cell, which can cost more than on a wide face at this coverage. Only a metal atom that is added, bare or in a complex, may bond to spectators, and not if one of its ligands is their like. Any other bond to one counts as another species, and so as another step. Whether such a layer would form, or last at a process's temperature, isn't tested here. Each reactant and product is at its lowest found, in a cell of its own with the whole layer.", "the_layer_alone_in_rev-vdW-DF2": {"copies_by_their_bonds": {"N to 1 Rh (×2)": 4}}, "search": "The learned potential PET-MAD began 18 scans and 40 guesses with the bonds half made, tried tops in 64 further arrangements of the spectators, and refined the lowest. DFT tried 3 of its lowest paths, and a lower one may exist. Moves between sites, of the spectators too, are taken to be faster than the step.", "known_errors": ["Against 15 barriers of small molecules on Ru, Rh, Ir and NiAl, derived from measurements (three are those of functionals that match molecular beams, one of them RPBE), the mean absolute error was 0.41 eV (46% of the mean size) in rev-vdW-DF2, 0.50 (55%) in r²SCAN+rVV10, 0.35 (39%) in optB88-vdW and 0.16 (18%) in RPBE. On average rev-vdW-DF2 put the 7 from the gas 0.56 eV (77%) too low, the 5 splittings on the surface 0.29 eV (31%) too low and the 3 recombinations 0.28 eV (22%) too high. In rev-vdW-DF2, 29 differences between them of over 0.2 eV (0.87 on average) were 58% off, and 86% had the right sign. So rev-vdW-DF2 missed our pass mark (0.2 eV and 25%, with differences under 50% off and 85% right in sign). RPBE met it. Trends between faces are barely tested. No measured case had a halogen, a precursor or a large ligand, or was on Mo or a silicide.", "That check is of clean faces. Among spectators only two values were checked, water's binding among O on Ru and CO's barrier to burning among O on Rh (with 0.44 of a layer, against the measured 0.5), and the mean absolute error was 0.18 eV (20% of the mean size) in rev-vdW-DF2, 0.33 (37%) in r²SCAN+rVV10, 0.18 (21%) in optB88-vdW and 0.27 (30%) in RPBE. These are too few for a pass.", "A lower arrangement may exist. A fragment that is no step's reactant has seldom had such a start.", "Of 161 random states and tops on covered faces, a search twice as long from another seed found one lower by over 0.1 eV for 29 (18%), by 1.12 eV at most, and only a higher one for 25. It found one for 1 of the 2 that had none.", "In 14 random cases with no spin in the narrower cells, VASP's r²SCAN+rVV10 gave the saddles' heights over their two ends within 0.008 eV of this program's on average (1.0% of their mean size), and 0.04 eV at worst."], "outcome": "The top is a saddle that was converged on DFT's forces, with a negative curvature along its mode. DFT relaxations from its two sides gave the structures before and after it. Those could stop at 0.05 eV/Å, so either may be a shelf and no true minimum.", "top_above_the_reactants_eV": {"covered": {"rev-vdW-DF2": 0.86, "r²SCAN+rVV10": 0.81, "optB88-vdW": 0.92, "RPBE": 1.28, "range": "0.47 eV, 49% of their mean size (0.11 eV without RPBE)"}, "clean": {"rev-vdW-DF2": 0.92, "r²SCAN+rVV10": 0.97, "optB88-vdW": 0.95, "RPBE": 1.01}}, "top_above_the_free_molecule_eV": {"covered": {"rev-vdW-DF2": 0.28, "r²SCAN+rVV10": 0.16, "optB88-vdW": 0.29, "RPBE": 1.09, "range": "0.93 eV, 204% of their mean size (0.13 eV without RPBE)", "signs": "agree"}, "clean": {"rev-vdW-DF2": 0.41, "r²SCAN+rVV10": 0.32, "optB88-vdW": 0.44, "RPBE": 0.93}}, "top_above_the_products_eV": {"covered": {"rev-vdW-DF2": 0.85, "r²SCAN+rVV10": 0.97, "optB88-vdW": 0.86, "RPBE": 0.92, "range": "0.12 eV, 13% of their mean size (0.12 eV without RPBE)"}, "clean": {"rev-vdW-DF2": 0.95, "r²SCAN+rVV10": 1.14, "optB88-vdW": 0.94, "RPBE": 0.77}}, "reaction_energy_eV": {"covered": {"rev-vdW-DF2": 0.0, "r²SCAN+rVV10": -0.17, "optB88-vdW": 0.06, "RPBE": 0.36, "range": "0.53 eV, 359% of their mean size (0.23 eV without RPBE)", "signs": "differ"}, "clean": {"rev-vdW-DF2": -0.03, "r²SCAN+rVV10": -0.17, "optB88-vdW": 0.01, "RPBE": 0.24}}, "rise_of_the_top_from_the_clean_face_eV": {"rev-vdW-DF2": -0.13, "r²SCAN+rVV10": -0.16, "optB88-vdW": -0.14, "RPBE": 0.16, "range": "0.32 eV, 217% of their mean size (0.03 eV without RPBE)", "signs": "differ, but only by RPBE's"}, "rates": {"about": "By transition-state theory, at kT/h over the highest in free energy of the top and the two sides, with no tunnelling, diffusion or count of equivalent paths. Where two fragments meet, a constant is per site, and is to be multiplied by both coverages. The adsorbate's atoms vibrate harmonically on a rigid slab, with imaginary modes and those under 50 cm⁻¹ raised to that, which understates the entropy of what is loosely bound. They leave out the layer's own vibrations and the entropy of its arrangements.", "°C": [200, 300, 400], "forward": {"rev-vdW-DF2_zero_point_change_to_the_top_eV": -0.16, "rev-vdW-DF2_prefactor_over_the_top_at_300_°C_per_s": "1.1e+11", "log10_rate_constant_per_s": {"rev-vdW-DF2": [3.6, 4.9, 5.8], "r²SCAN+rVV10": [4.2, 5.3, 6.2], "optB88-vdW": [3.0, 4.3, 5.3], "RPBE": [-0.9, 1.1, 2.6], "range": [5.1, 4.2, 3.6], "range_without_RPBE": [1.2, 1.0, 0.9]}}, "backward": {"rev-vdW-DF2_zero_point_change_to_the_top_eV": -0.06, "rev-vdW-DF2_prefactor_over_the_top_at_300_°C_per_s": "1.0e+13", "log10_rate_constant_per_s": {"rev-vdW-DF2": [4.5, 6.1, 7.2], "r²SCAN+rVV10": [3.2, 5.0, 6.2], "optB88-vdW": [4.4, 6.0, 7.1], "RPBE": [3.8, 5.5, 6.7], "range": [1.3, 1.1, 1.0], "range_without_RPBE": [1.3, 1.1, 1.0]}}, "from_the_gas": {"about": "Of an ideal gas that is trapped at every collision, and then either leaves or takes this step, on 15 sites a nm². It assumes a free way to where the path begins, which may be a ready hole in the layer, so the real chance may be orders of magnitude lower.", "collisions_per_site_and_s_at_10_Pa": [19000.0, 17000.0, 16000.0], "log10_chance_per_collision_if_the_way_in_is_free": {"rev-vdW-DF2": [-4.8, -4.4, -4.1], "r²SCAN+rVV10": [-3.5, -3.4, -3.2], "optB88-vdW": [-4.9, -4.5, -4.2], "RPBE": [-13.4, -11.5, -10.2], "range": [9.9, 8.1, 7.0], "range_without_RPBE": [1.4, 1.1, 1.0]}}}, "in_rev-vdW-DF2": {"apart": {"H2O*": "it lies clear of the slab", "H*": "H to 3 Rh", "OH*": "O to 2 Rh"}, "along_the_path": {"before": {"eV_against_the_top_on_the_structures_mesh": -0.78, "parting_O1–H2_Å": 0.98, "bonded": "O to 1 Rh"}, "top": {"eV_against_the_top_on_the_structures_mesh": 0.0, "parting_O1–H2_Å": 1.52, "bonded": "O to 1 Rh; H to 2 Rh"}, "after": {"eV_against_the_top_on_the_structures_mesh": -0.52, "parting_O1–H2_Å": 3.07, "bonded": "O to 1 Rh; H to 3 Rh"}}, "at_the_top": {"bonds_to_the_slab_Å": {"O1–Rh(s)": [2.11], "H2–Rh(s)": [1.88, 1.9]}, "own_bonds_Å": {"O1–H3": 0.99}, "bader_charge_e": -0.34, "bader_charges_e": {"O1": -0.98, "H2": 0.1, "H3": 0.54}, "work_function_eV": {"the_layer_alone": 3.09, "with_it": 3.17}, "wavenumbers_cm-1": "910i 186 210 366 423 769 824 882 3423", "to_the_nearest_spectators_Å": ["H3–N(l) 2.01", "O1–C(l) 2.96", "H2–H(l) 4.20"], "structure_Å": "O1 0.00 0.00 1.97; H2 -1.13 -0.55 1.11; H3 0.47 -0.85 2.13; Rh(s) 0.47 0.35 -0.06; Rh(s) -0.95 -1.99 -0.11; Rh(s) -2.28 0.31 -0.11; N(l) 1.89 -2.26 2.04; C(l) 0.20 2.85 2.77; H(l) -4.69 -1.44 3.15"}}, "notes": ["H2O* is bound differently on the clean face (O to 1 Rh), so the two faces' values are of unlike states.", "Some of the clean face's values are from a cell of another width."], "doubts": ["The barrier to getting through the layer from the gas has no estimate here, and may be what limits this step."], "run_times": ["a search for a fragment's layers with the learned potential PET-MAD (220 atoms): 6,507 s on 16 vCPUs (AMD EPYC).", "anneals by molecular dynamics, and relaxations with a learned potential, and not DFT (160 atoms): 91 s on one shared H100.", "relaxations with a learned potential, and not DFT (160 atoms): 2 s on one shared H100.", "rev-vdW-DF2 relaxation of a slab in our DFT code, 4 runs (160 atoms): 304 to 665 s each on 16 vCPUs (AMD EPYC).", "rev-vdW-DF2 single point on a slab in our DFT code, with a search for lower electronic states, 3 runs (160 to 163 atoms): 145 to 1,917 s each on 16 vCPUs (AMD EPYC, Intel Xeon).", "a search for a fragment's poses with the learned potential PET-MAD (103 atoms): 349 s on 16 vCPUs (Intel Xeon).", "a search for a step's saddles with the learned potential PET-MAD, 2 runs (103 to 163 atoms): 1,545 to 1,689 s each on 16 vCPUs (AMD EPYC, Intel Xeon).", "a search for a fragment's poses among spectators with the learned potential PET-MAD (163 atoms): 686 s on 16 vCPUs (Intel Xeon).", "rev-vdW-DF2 search for a saddle and its ends in our DFT code, with the learned potential PET-MAD choosing the steps (163 atoms): 2,453 s on 16 vCPUs (Intel Xeon).", "r²SCAN+rVV10 single point on a slab in our DFT code, with a search for lower electronic states, 2 runs (160 to 163 atoms): 426 to 493 s each on 16 vCPUs (AMD EPYC).", "optB88-vdW single point on a slab in our DFT code, with a search for lower electronic states, 2 runs (160 to 163 atoms): 123 to 137 s each on 16 vCPUs (AMD EPYC).", "RPBE single point on a slab in our DFT code, with a search for lower electronic states, 2 runs (160 to 163 atoms): 175 to 287 s each on 16 vCPUs (AMD EPYC, Intel Xeon).", "rev-vdW-DF2 force constants of an adsorbate by finite differences in our DFT code (163 atoms): 1,220 s on 16 vCPUs (Intel Xeon)."]}